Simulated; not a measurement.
{"property": "core-level binding energies and their shifts (XPS)", "surface": "bare cubic TaN(100), distorted", "species": "AsH3 (arsine), adsorbed whole. Its As is bonded to 1 Ta of the surface.", "series": ["Core levels after adsorption of the hydrides of Ge, As, Se and Br on bare cubic TaN(100), distorted, changing the element", "Core levels after adsorption of the hydrides of group 15 on bare cubic TaN(100), distorted, changing the element", "Core levels after adsorption of the compounds MH3 on bare cubic TaN(100), distorted, changing the central atom M"], "slab": "The slab was cut from the bulk crystal, with 3 atomic layers. The lowest is held at the bulk's places. The best arrangements from annealing with the learned potential PET-MAD-S were at most 0.01 eV lower in DFT. Here its cell has 48 Ta, 48 N, As and 3 H in all, on 1.54 nm², which makes 0.65 of the added species per nm². Real cubic TaN has vacancies. This perfect, thin slab distorts, which lifts one top N in four and lowers the energy by about 0.17 eV for each top Ta. That pattern is this cell's, not a measured one, and an adsorbate can change it. The clean face is metastable, as a rearranged form of a slab of 64 atoms lies about 0.9 eV lower in r²SCAN+rVV10.", "definition": "A binding energy is the energy that takes one electron out of that atom's core shell, with the other electrons relaxed and the nuclei held, as in the main line of an X-ray photoelectron spectrum (XPS). It counts from the Fermi level. For a shift from a gas, the clean face's work function is added. A shift is this line less the other, so that a positive one is a higher binding energy. Its initial-state part is the change in the depth of the shell's Kohn–Sham level without a hole, and its final-state part is the rest, which is negative where the hole is better screened. Satellites, multiplets and vibrations are left out.", "method": "Plane-wave PAW DFT in VASP 6.6.1, in r²SCAN, RPBE and PBEsol, all on that one structure, with a cutoff of 450 eV, real-space projectors, Gaussian smearing of 0.15 eV, a Γ-centred 3×3 mesh, and the Coulomb kernel cut off across the vacuum. The PAW files are Ta_pv, N_GW, As_GW and H. Each energy is the difference of two self-consistent total energies, with and without the hole (ΔSCF). The hole is spherical and has no spin, and the rest of the core is frozen. The runs have no spin. The electron goes to the Fermi level. Our own classical correction, for a charge and its mirror image with the calculated dipole, takes out the repulsion of the hole's periodic images. Charges are Bader's, from critic2, and count the hole's own. They're only a rough guide to a shift, since a hole makes its atom's basin swell, and the border between two atoms of one element moves easily. So a species' gain of Bader electrons overstates what the hole draws from the slab, most of all where its atom is bonded to the surface. A bond here is a distance within about 0.4 Å of the sum of two covalent radii.", "scale": "The calculation gives only differences, so each functional is made to match one measured line of each element, which no shift depends on: As 3d5/2 at 41.7 eV from the Fermi level in arsenic (as given by the X-Ray Data Booklet); Ta 4f7/2 at 21.6 eV from the Fermi level in tantalum (as given by the X-Ray Data Booklet); N 1s at 405.52 eV in NH3 gas (as given by Jana and Herbert, 2023).", "known_errors": "Our lab check was on faces of metals, clean and with atoms or small molecules. r²SCAN missed 19 measured shifts of the substrate's own top atoms by 0.07 eV on average, or 20% of their mean size (RPBE by 0.06 eV and PBEsol by 0.06 eV), and by 0.1 at most, and had the right sign in 15 of the 15 of 0.2 eV or more. It missed 34 binding energies by 0.20 eV on average, or 0.05% (RPBE by 0.26 eV and PBEsol by 0.27 eV), and by 0.7 at most. In a change of those from one species or surface to another it missed by 0.29 eV, or 23% of the changes' mean size. That met our own marks. It had no case like this one, with such a species on this sort of substrate, so these values' errors may be larger. The scale of As and Ta is set in a metallic crystal, and carries over to other materials less well. On such scales r²SCAN's binding energies of gases were off from measurements by -0.1 to +0.1 eV for Sn, -1.2 to -0.3 eV for Ti, -1.1 to -0.3 eV for Cr, +0.3 to +0.4 eV for Fe and +0.2 to +0.9 eV for Co (at most 0.3%), and no other element was tested. A distance between such a line and another element's has that error too, and shifts between like compounds should be surer. On the molecules by which we chose the PAW files, r²SCAN's shifts differed on average from those of all-electron PySCF, whose whole core relaxes, by 0.07 eV for As (3%; 3 molecules; 0.03 eV in the final-state part alone), 0.19 eV for Ta (6%; 3 molecules; 0.07 eV in the final-state part alone) and 0.04 eV for N (1%; 8 molecules; 0.02 eV in the final-state part alone). In tests on Al, Cu or Ru, a line moved by 0.02 eV on average and 0.07 at most with the holes twice as far apart, at the same coverage (6 holes, in PBEsol); by 0.01 eV on average and 0.02 at most with a finer k-mesh (6 holes, in PBEsol); by 0.04 eV on average and 0.14 at most with a cutoff of 600 eV and exact projectors (6 holes, in r²SCAN). At the top of a tall species the holes' distance moved one by 0.11 eV. No thicker slab of a metal was tested. No shift of a surface species from a free molecule was checked against measurements, and such a one also has the error of the face's vacuum level. The lines are for this coverage, and include the field of the species in the other cells. In three PBEsol tests outside metals, a quarter of the coverage moved a line by 0.14 to 0.37 eV, or 14 to 27% of the species' change to the vacuum level. A line also depends on its structure: bonds 0.02 Å shorter moved one molecule's Hf 4f by 0.22 eV.", "substrate": {"about": "Its own lines are of a hole in a supercell of 128 atoms of the bulk crystal, at the slab's calculated lattice. The scales' crystals have lattices of their own, so even a pure metal's line can differ a little from the one that sets its scale.", "doubt": "Ta's levels in the clean slab's middle lie 0.8 eV higher than the bulk's, from the Fermi level in r²SCAN. So the slab is probably too thin, or too distorted, and its lines and shifts may be off by as much.", "binding_energy_eV": {"Ta 4f7/2": {"r²SCAN": 24.02, "RPBE": 23.92, "PBEsol": 23.89}, "N 1s": {"r²SCAN": 398.42, "RPBE": 398.45, "PBEsol": 398.64}}, "clean_face's_work_function_eV": {"r²SCAN": 3.28, "RPBE": 3.18, "PBEsol": 3.49}, "work_function_with_the_species_in_r²SCAN_eV": 2.94}, "lines": [{"line": "As 3d5/2", "atom": "As1", "which_is": "As in AsH3, bonded to 3 H, and to Ta of the surface", "atoms_like_it_with_itself": 1, "bond_lengths_ang": {"H": [1.51, 1.51, 1.51], "surface Ta": [2.71]}, "height_over_the_clean_face's_outermost_heavy_atom_ang": 2.1, "binding_energy_eV": {"r²SCAN": 43.72, "RPBE": 43.59, "PBEsol": 43.52}, "shifts": [{"from": "free AsH3's As bonded to 3 H", "eV": {"r²SCAN": -1.94, "RPBE": -2.15, "PBEsol": -1.89}, "initial-state_part_in_r²SCAN_eV": 1.27, "final-state_part_in_r²SCAN_eV": -3.21}], "in_r²SCAN": {"bader_charge_without_and_with_the_hole_e": [0.67, 0.32], "species'_gain_of_bader_electrons_with_the_hole": 0.83, "correction_for_the_hole's_images_already_included_eV": 0.0}}, {"line": "Ta 4f7/2", "atom": "Ta2", "which_is": "surface Ta bonded to 5 N, and to As of the species", "atoms_like_it_with_itself": 1, "bond_lengths_ang": {"N": [2.2, 2.21, 2.22, 2.24, 2.31], "species As": [2.71]}, "height_over_the_clean_face's_outermost_heavy_atom_ang": -0.6, "binding_energy_eV": {"r²SCAN": 23.81, "RPBE": 23.67, "PBEsol": 23.65}, "shifts": [{"from": "the substrate's own line", "eV": {"r²SCAN": -0.22, "RPBE": -0.24, "PBEsol": -0.24}, "initial-state_part_in_r²SCAN_eV": -0.31, "final-state_part_in_r²SCAN_eV": 0.09}], "in_r²SCAN": {"bader_charge_without_and_with_the_hole_e": [1.78, 1.27], "correction_for_the_hole's_images_already_included_eV": 0.0}}], "agreement_of_the_functionals": {"shifts_whose_sign_they_agree_on": 2, "shifts_whose_sign_they_disagree_on": 0, "their_mean_span": "0.14 eV, or 13% of the shifts' mean size"}, "clean_face's_top_atoms'_binding_energies_in_r²SCAN_eV": ["Ta bonded to 5 N, 0.7 Å deep: 23.85"], "structure": {"about": "In Å, with z along the outward normal. The atoms with lines are numbered, and the rest of the species and the slab's nearest atoms follow.", "cell_ang": [[12.409, 0.0, 0.0], [0.0, 12.409, 0.0], [0.0, 0.0, 18.0]], "atoms": ["As1 0.00 0.00 0.00", "Ta2 -0.20 0.01 -2.71", "H 0.83 -1.07 0.67", "H 0.57 1.19 0.74", "H -1.24 -0.16 0.84", "N -1.79 1.47 -2.31", "N -0.18 -0.26 -4.90", "N 1.45 1.50 -2.63", "N -1.67 -1.65 -2.42", "N 1.42 -1.64 -2.64", "Ta -1.56 1.46 -4.70", "Ta -0.24 2.94 -2.76", "Ta 1.27 1.43 -4.84", "Ta -3.18 -0.11 -2.78", "Ta -1.84 -1.64 -4.76", "Ta 1.54 -1.59 -4.86", "Ta 3.10 -0.19 -2.73", "Ta -0.28 -3.31 -2.74"]}, "run_times": ["the ground state of a slab in VASP, in PBEsol and then RPBE and then r²SCAN (100 atoms): 2,225 s on 16 vCPUs (AMD EPYC).", "a core hole of a slab in VASP, in PBEsol and then RPBE and then r²SCAN, 2 runs (100 atoms): 2,048 to 2,299 s each on 16 vCPUs (AMD EPYC, Intel Xeon)."]}